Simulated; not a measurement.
{"formula": "LaInSe2", "space_group": "Amm2", "property": "Pockels effect", "method": {"name": "r²SCAN perturbation theory for χ⁽²⁾, the Raman tensors and the Born charges, and r²SCAN+rVV10 finite displacements for the vibrations at Γ, in a clamped cell at 0 K and at low optical frequency", "program": "The DFT code, with our own scripts for combining those by Veithen, Gonze and Ghosez's formula", "known_error": "The error of these figures isn't known, since our tests against measurement counted no such run."}, "caution": "Some of these results are doubtful; see the notes after them.", "structure": {"cell": {"a": 4.424, "b": 4.167, "c": 11.365}, "sites": [["La", "2a", 0, 0, 0], ["In", "2b", 0.5, 0, 0.2112], ["Se", "2a", 0, 0, 0.7139], ["Se", "2b", 0.5, 0, 0.4428]], "relaxed_in": "r²SCAN+rVV10", "starting_structure": "a calculated one from the Alexandria database"}, "values": {"largest_r_pm_per_V": null, "largest_n3r_pm_per_V": null, "largest_n3r_over_the_permittivity_along_the_field_pm_per_V": null}, "ground_state": {"method": "r²SCAN+rVV10", "program": "dft", "energy_above_hull_meV_per_atom": 22, "magnetic_order": "none"}, "notes_on_the_results": {"notes": ["This run failed a check, so its figures are only in these notes, as calculated, and aren't given as values. In r²SCAN+rVV10 the gap is only 0.17 eV, under our limit of 0.3 eV, below which a response of third order may be far off. In r²SCAN+rVV10 the least direct gap is only 0.60 eV, under our limit of 0.7 eV, below which a response of third order depends strongly on the gap, and may not be converged.", "No r is given. A vibration at Γ is imaginary, at 20i cm⁻¹, so in r²SCAN+rVV10 the crystal would distort, unless zero-point motion or heat holds it. The ions' response is given only at a minimum. That vibration's kinetic energy is 71% In, 18% La and 10% Se. Moving the atoms along the vibration at 20i cm⁻¹ would lower the space group to Pm.", "The electrons' response keeps r²SCAN's own gap, which is about 0.5 eV on its k-mesh, though a mesh can miss the band edges. Their part of r doesn't rest on the vibrations, and in its own best directions reaches 1.44 pm/V. Their refractive index at low frequency is 4.467 for light polarised along a, 3.831 along b and 3.331 along c.", "The remaining notes are on the crystal's structure and ground state.", "In r²SCAN+rVV10, a gap as narrow as this crystal's is often half the real one, or less."]}, "run_times": {"this_property": ["r²SCAN DFPT Raman tensors and χ⁽²⁾ with their ground state (4 atoms, 180 k-points, 10×10×10 k-mesh for the density and further k-points of its own for the field's response): 14 min on 16 vCPUs (Intel Xeon).", "r²SCAN+rVV10 finite-difference Γ-point phonons with their ground state, 2 runs (4 atoms): 78 s (420 k-points) and 2.9 min (1,440 k-points) on 16 vCPUs (Intel Xeon).", "r²SCAN DFPT permittivity and Born charges with their ground state (4 atoms, 420 k-points, further k-points of its own for the field's response): 45 s on 16 vCPUs (AMD EPYC).", "Together these used 5.0 vCPU-hours."]}}